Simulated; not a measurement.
{"material": "amorphous SiO₂/largely crystalline HfO₂ with an oxide layer of 50% Gd and 50% Ti", "family": "dipole layers between amorphous silica and largely crystalline hafnia", "design": {"dopant": "Gd", "codopant": "Ti", "share": 50}, "added_cations_1e14_per_cm2": {"Gd": 3.63, "Ti": 3.63}, "method": "Learned potentials made this structure. NEP89 quenched the two films, and PET-MAD relaxed them, and then, with every mass set to 25 u, melted the middle of the stack at 5000 K, held it at 3200 K for 4.5 ps, cooled it to 1400 K in 9 ps and then to 100 K, and relaxed it. r²SCAN in VASP at 420 eV (PAW, Γ point, dipole correction) then relaxed it for up to 12 steps, towards 0.12 eV/Å. Atoms tagged 0 stayed where the potentials put them, and those tagged 2 moved as one body. A threshold shift is the vacuum step of a blank, which is the same stack with a layer of HfO₂, less this stack's. The learned potential is poor for open 4f shells, so it melted Y in place of Gd, and only the DFT relaxation tells the two apart. There Gd is trivalent, with its 4f electrons held in the core, so their levels are left out of the gap. Our DFT code has no PAW file of Eu, Gd or Yb with 4f in the core, so VASP calculated these cells. The undoped ones are our DFT code's.", "check_against_measurements": "This method missed its check: for six elements, differences between mean shifts were 0.32 V off, where 0.25 was allowed and predicting no change gives 0.44. That supports a large change's direction, and not its size. The other quantities are unchecked. Measured with Gd alone, in other stacks: about −0.35 V from a cap of unknown dose, though +0.11 V without the gate's silicon overlayer (Caraveo-Frescas et al., Applied Physics Letters, 2012). Measured with Ti alone, in other stacks: about +0.25 V for 1 nm of its oxide (Maeng et al., Applied Physics Letters 96, 082905, 2010).", "limits": "There is no silicon channel, gate metal or fixed charge, and the layer was put at the interface by hand. The potentials have no explicit long-range electrostatics. PET-MAD's energies favour large dipoles more than r²SCAN's do, so it probably exaggerates differences between layers. The slab's free faces can set its gap. The melt's height is fixed by an assumed volume for each oxide, which the added thickness mostly repeats.", "note": "This is one small glass. Its step scatters from glass to glass by 0.6 to 1.2 V, depending on the layer, so only the mean of many is a prediction. A state's shares are of its weight inside VASP's PAW spheres, and another division would give other shares.", "zero_of_the_shifts": "The blank only adds HfO₂ to HfO₂, which should shift nothing, yet its vacuum step lies 0.26 ± 0.05 V from that of the stack with no layer, for an unknown cause. So the zero of these shifts is unsure by about that much, and those from the blank were mostly more negative than the measured ones.", "threshold_shift_of_all_cells_V": {"mean": -0.309, "standard_error": 0.072, "cells": 126, "mean_from_the_stack_with_no_layer": -0.04}, "r2SCAN": {"vacuum_step_hafnia_less_silica_eV": -0.545, "slab_gap_eV": 3.391, "highest_filled_state_shares": {"O": 0.93, "Si": 0.0, "Hf": 0.05, "Ti": 0.01, "Gd": 0.02}, "lowest_empty_state_shares": {"O": 0.09, "Si": 0.0, "Hf": 0.05, "Ti": 0.85, "Gd": 0.01}, "threshold_shift_V": -0.51, "largest_force_left_eV_per_angstrom": 0.097, "dopants": {"Gd": {"effective_coordination_number": 5.07, "oxygen_bond_angstrom": 2.251, "share_of_its_oxygens_on_Si": 0.32, "share_of_its_oxygens_on_Hf": 0.64}, "Ti": {"effective_coordination_number": 3.93, "oxygen_bond_angstrom": 1.868, "share_of_its_oxygens_on_Si": 0.18, "share_of_its_oxygens_on_Hf": 0.71}}, "Si_O_Si_bridges": 44, "oxygens_on_one_Si": 8, "O_O_bonds": 0}, "structure_from_the_learned_potentials": {"cell_angstrom": [10.5, 10.5, 29.0], "elements": "O Si O O O Si Si Si Si O O Si O O Si O O Si O O O Si O O O O O Si Si Si O O O O O Si O Si O Si O O O Si Si O O O Si Si O O Si O Si O O O O O O Si O O Si O O O O O O Si Hf O O Hf O Hf O Hf O O Hf O Hf O O O O O Hf Hf Hf O O Hf O O O Hf O Hf O Hf O O O O Hf Hf Hf Hf O Hf O O O Hf O O O O O Hf O Hf O O O O Hf O O O O Hf O O O O O Hf O O O O O O Ti O O O O O Gd O Ti Gd Gd Gd Ti O O O O Ti", "tags": "0001011010000111101011011110001101000101110000011001111010000110010101112222112111222211111122212211222211112211122221122121221111122111212222111111111111111111111111", "positions_angstrom": [[9.705, 2.914, 5.243], [5.353, 4.503, 6.654], [2.316, 9.972, 5.768], [6.236, 3.737, 10.56], [0.91, 6.389, 7.584], [10.494, 6.796, 10.823], [5.21, 0.11, 11.709], [0.956, 6.766, 5.984], [9.382, 5.066, 15.072], [6.154, 0.969, 7.849], [7.594, 1.298, 5.681], [10.492, 2.656, 8.393], [0.578, 3.699, 7.298], [7.477, 8.55, 10.519], [4.987, 2.73, 10.785], [1.328, 7.136, 9.963], [2.248, 10.034, 10.142], [9.18, 1.547, 6.02], [5.286, 10.178, 10.129], [6.654, 5.392, 6.274], [1.264, 3.311, 11.659], [2.519, 9.696, 11.721], [1.204, 1.643, 8.771], [1.078, 10.193, 12.529], [7.428, 7.365, 12.964], [5.719, 1.692, 11.846], [10.314, 5.332, 11.451], [7.882, 5.614, 7.28], [3.874, 9.891, 6.304], [2.011, 6.292, 8.769], [10.432, 8.015, 11.867], [6.461, 6.278, 9.935], [5.508, 2.968, 6.137], [2.353, 5.515, 12.275], [10.183, 0.298, 5.67], [0.75, 9.684, 6.233], [4.953, 0.424, 5.602], [7.726, 7.265, 9.571], [9.308, 1.839, 7.618], [2.456, 4.421, 11.147], [10.243, 10.287, 10.263], [3.798, 3.567, 11.404], [0.666, 5.363, 5.161], [6.073, 1.426, 6.284], [3.725, 6.947, 6.467], [9.153, 5.271, 6.435], [5.13, 4.514, 8.275], [2.306, 4.866, 9.576], [10.163, 3.733, 11.259], [10.303, 4.247, 5.976], [4.221, 5.457, 6.009], [9.951, 3.38, 9.703], [1.007, 0.055, 9.228], [8.738, 9.811, 12.437], [6.336, 4.783, 9.344], [3.804, 10.355, 7.868], [9.163, 3.002, 12.212], [2.442, 7.147, 5.531], [4.506, 8.368, 6.229], [0.769, 9.697, 7.866], [0.193, 8.203, 5.767], [7.468, 8.748, 12.176], [6.164, 9.665, 12.554], [7.91, 7.113, 7.93], [4.909, 0.551, 8.818], [0.3, 5.052, 14.218], [7.689, 4.542, 8.501], [4.424, 1.959, 9.491], [3.37, 6.848, 8.063], [3.675, 0.244, 12.207], [9.222, 6.818, 9.877], [10.188, 9.62, 11.758], [0.891, 6.691, 23.4], [0.883, 2.689, 21.832], [0.891, 5.214, 22.016], [4.389, 1.437, 23.413], [9.652, 3.721, 20.041], [2.442, 0.067, 17.892], [2.641, 5.54, 23.832], [0.885, 2.593, 19.596], [7.645, 3.723, 18.011], [5.689, 0.534, 16.31], [6.139, 4.1, 22.306], [6.141, 0.289, 23.839], [0.888, 1.434, 23.412], [7.887, 10.468, 22.018], [8.113, 9.26, 18.148], [2.885, 1.596, 19.096], [2.608, 9.382, 20.195], [8.032, 6.165, 19.154], [6.583, 2.136, 16.635], [4.514, 2.889, 19.479], [7.89, 6.69, 23.403], [4.386, 7.938, 21.825], [0.889, 10.469, 22.011], [6.282, 5.282, 18.39], [2.638, 2.731, 23.787], [7.884, 2.69, 21.827], [1.857, 8.557, 14.728], [2.442, 5.311, 18.496], [6.142, 7.98, 23.78], [7.889, 1.439, 23.411], [4.39, 10.465, 22.024], [2.639, 4.098, 22.311], [0.488, 1.305, 17.891], [6.312, 3.903, 20.203], [6.101, 1.611, 19.11], [9.102, 6.253, 16.1], [6.139, 9.352, 22.308], [9.638, 9.355, 22.297], [4.517, 4.481, 15.686], [9.856, 1.748, 16.042], [6.462, 8.053, 15.324], [4.39, 6.685, 23.408], [2.633, 7.983, 23.778], [9.632, 2.734, 23.789], [7.885, 7.94, 21.818], [1.039, 8.04, 19.717], [2.478, 0.426, 15.99], [9.64, 5.545, 23.83], [4.389, 5.214, 22.017], [10.261, 10.318, 15.542], [9.64, 7.985, 23.768], [4.335, 8.274, 19.687], [4.386, 2.686, 21.827], [2.638, 9.351, 22.303], [6.175, 5.534, 16.404], [1.029, 3.89, 18.104], [9.532, 1.084, 19.984], [6.126, 9.18, 20.262], [7.736, 8.036, 19.69], [9.641, 0.29, 23.828], [6.14, 5.539, 23.831], [9.627, 8.897, 20.146], [5.866, 7.338, 18.631], [7.86, 2.468, 19.633], [2.635, 0.288, 23.831], [4.408, 4.948, 19.054], [7.889, 5.217, 22.015], [0.892, 7.939, 21.814], [6.136, 2.731, 23.782], [9.638, 4.102, 22.312], [2.941, 3.896, 14.483], [0.629, 6.442, 18.663], [2.837, 6.941, 19.666], [8.462, 1.315, 17.66], [8.087, 1.804, 15.103], [0.784, 9.4, 18.25], [1.343, 10.225, 14.747], [5.815, 3.09, 14.942], [4.963, 5.975, 14.186], [3.002, 8.255, 12.109], [4.039, 9.311, 17.988], [3.109, 5.59, 16.666], [9.581, 5.06, 17.97], [4.922, 3.237, 17.393], [6.709, 6.521, 14.602], [2.911, 6.911, 13.776], [7.367, 2.883, 13.418], [6.125, 9.18, 17.046], [9.603, 10.457, 18.576], [9.656, 3.774, 16.067], [0.756, 2.086, 14.476], [2.505, 3.852, 20.181], [8.023, 4.897, 14.16], [1.373, 3.629, 13.784]]}, "structure_after_r2SCAN": {"cell_angstrom": [10.5, 10.5, 29.0], "elements": "O Si O O O Si Si Si Si O O Si O O Si O O Si O O O Si O O O O O Si Si Si O O O O O Si O Si O Si O O O Si Si O O O Si Si O O Si O Si O O O O O O Si O O Si O O O O O O Si Hf O O Hf O Hf O Hf O O Hf O Hf O O O O O Hf Hf Hf O O Hf O O O Hf O Hf O Hf O O O O Hf Hf Hf Hf O Hf O O O Hf O O O O O Hf O Hf O O O O Hf O O O O Hf O O O O O Hf O O O O O O Ti O O O O O Gd O Ti Gd Gd Gd Ti O O O O Ti", "tags": "0001011010000111101011011110001101000101110000011001111010000110010101112222112111222211111122212211222211112211122221122121221111122111212222111111111111111111111111", "positions_angstrom": [[9.705, 2.914, 5.243], [5.353, 4.503, 6.654], [2.316, 9.972, 5.768], [6.258, 3.741, 10.547], [0.91, 6.389, 7.584], [10.488, 6.82, 10.835], [5.185, 0.135, 11.7], [0.956, 6.766, 5.984], [9.459, 5.426, 14.891], [6.154, 0.969, 7.849], [7.594, 1.298, 5.681], [10.492, 2.656, 8.393], [0.578, 3.699, 7.298], [7.475, 8.637, 10.425], [4.995, 2.743, 10.756], [1.318, 7.137, 9.957], [2.247, 10.034, 10.158], [9.18, 1.547, 6.02], [5.256, 10.181, 10.128], [6.654, 5.392, 6.274], [1.31, 3.331, 11.603], [2.496, 9.711, 11.753], [1.204, 1.643, 8.771], [1.058, 10.272, 12.518], [7.496, 7.423, 12.808], [5.702, 1.708, 11.819], [10.349, 5.343, 11.452], [7.882, 5.614, 7.28], [3.874, 9.891, 6.304], [2.011, 6.292, 8.769], [10.436, 8.06, 11.857], [6.454, 6.302, 9.925], [5.508, 2.968, 6.137], [2.368, 5.488, 12.302], [10.183, 0.298, 5.67], [0.75, 9.684, 6.233], [4.953, 0.424, 5.602], [7.72, 7.294, 9.564], [9.308, 1.839, 7.618], [2.488, 4.44, 11.124], [10.239, 10.302, 10.238], [3.843, 3.616, 11.385], [0.666, 5.363, 5.161], [6.073, 1.426, 6.284], [3.725, 6.947, 6.467], [9.153, 5.271, 6.435], [5.13, 4.514, 8.275], [2.331, 4.876, 9.557], [10.214, 3.74, 11.238], [10.303, 4.247, 5.976], [4.221, 5.457, 6.009], [9.963, 3.417, 9.681], [1.018, 0.054, 9.229], [8.733, 9.883, 12.381], [6.336, 4.802, 9.343], [3.804, 10.355, 7.868], [9.22, 3.009, 12.189], [2.442, 7.147, 5.531], [4.506, 8.368, 6.229], [0.769, 9.697, 7.866], [0.193, 8.203, 5.767], [7.478, 8.832, 12.083], [6.165, 9.7, 12.511], [7.91, 7.113, 7.93], [4.909, 0.551, 8.818], [0.45, 5.508, 14.147], [7.689, 4.542, 8.501], [4.421, 1.97, 9.469], [3.37, 6.848, 8.063], [3.66, 0.266, 12.213], [9.193, 6.813, 9.917], [10.194, 9.666, 11.746], [1.019, 7.234, 23.236], [1.011, 3.232, 21.668], [1.019, 5.757, 21.852], [4.517, 1.98, 23.248], [9.782, 4.248, 19.88], [2.569, 0.549, 17.822], [2.769, 6.084, 23.668], [1.033, 3.126, 19.451], [7.751, 4.233, 17.891], [5.851, 0.946, 16.228], [6.267, 4.644, 22.142], [6.269, 0.832, 23.674], [1.016, 1.977, 23.248], [8.015, 11.011, 21.854], [8.238, 9.758, 17.992], [2.993, 2.116, 18.995], [2.732, 9.91, 20.024], [8.182, 6.72, 19.025], [6.688, 2.558, 16.62], [4.621, 3.397, 19.35], [8.018, 7.233, 23.238], [4.514, 8.481, 21.66], [1.017, 11.012, 21.846], [6.443, 5.799, 18.337], [2.766, 3.274, 23.622], [8.012, 3.234, 21.662], [1.8, 8.784, 14.798], [2.566, 5.848, 18.324], [6.27, 8.523, 23.616], [8.017, 1.982, 23.246], [4.518, 11.008, 21.859], [2.767, 4.642, 22.146], [0.627, 1.812, 17.776], [6.421, 4.464, 20.054], [6.245, 2.156, 19.021], [9.054, 6.657, 15.83], [6.267, 9.895, 22.144], [9.766, 9.898, 22.132], [4.616, 4.845, 15.668], [9.954, 2.176, 15.948], [6.57, 8.409, 15.056], [4.518, 7.228, 23.243], [2.761, 8.526, 23.613], [9.76, 3.278, 23.624], [8.013, 8.483, 21.653], [1.176, 8.544, 19.573], [2.536, 0.752, 15.891], [9.768, 6.088, 23.666], [4.517, 5.757, 21.853], [10.29, 10.711, 15.582], [9.768, 8.529, 23.603], [4.468, 8.809, 19.544], [4.514, 3.23, 21.663], [2.766, 9.894, 22.138], [6.247, 5.945, 16.354], [1.178, 4.411, 17.962], [9.676, 1.603, 19.88], [6.25, 9.719, 20.107], [7.858, 8.582, 19.554], [9.769, 0.834, 23.664], [6.268, 6.082, 23.666], [9.757, 9.424, 19.992], [5.99, 7.831, 18.547], [8.021, 2.985, 19.512], [2.763, 0.832, 23.667], [4.522, 5.437, 18.804], [8.017, 5.761, 21.851], [1.02, 8.483, 21.649], [6.264, 3.274, 23.617], [9.766, 4.646, 22.147], [2.982, 4.23, 14.566], [0.774, 6.978, 18.485], [2.98, 7.467, 19.496], [8.581, 1.849, 17.607], [8.174, 2.203, 15.073], [0.924, 9.89, 18.121], [1.353, 10.473, 14.744], [5.905, 3.502, 14.92], [5.008, 6.245, 14.141], [2.924, 8.274, 12.197], [4.162, 9.798, 17.834], [3.161, 6.129, 16.45], [9.703, 5.575, 17.805], [4.947, 3.575, 17.294], [6.785, 6.779, 14.524], [2.747, 6.968, 13.975], [7.357, 3.118, 13.322], [6.252, 9.52, 16.822], [9.735, 10.948, 18.466], [9.798, 4.199, 15.941], [0.803, 2.438, 14.376], [2.634, 4.406, 20.03], [8.143, 5.114, 13.979], [1.474, 3.984, 13.726]]}, "run_times": ["melt and quench of 2 cells with the learned potential PET-MAD, 64 runs (166 atoms): 3,699 to 5,642 s each on 4 vCPUs (AMD EPYC).", "r²SCAN relaxation in VASP, 128 runs (166 atoms): 1,316 to 18,866 s each on 16 vCPUs (AMD EPYC, Intel Xeon).", "HSE06 single point in VASP, 4 runs (166 atoms): 1,279 to 2,992 s each on 16 vCPUs (AMD EPYC, Intel Xeon)."]}